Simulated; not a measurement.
{"formula": "Sr6YAl(BO3)6", "space_group": "R-3", "property": "point defect", "of": {"defect": "Y vacancy"}, "method": {"name": "r²SCAN supercell at one k-point, searched from several starting structures in PBEsol, corrected for its size, and set against HSE06's band edges", "program": "VASP 6.6.1, with our DFT code for the band edges and the permittivity, and pydefect 0.10.1 for the correction"}, "notes": ["Charges from +3 to −3 were calculated, in a supercell of 128 atoms whose images lie 12.2 Å apart. There, at one mean-value k-point, away from Γ, VASP relaxed 47 defect structures with PBEsol, and then, with r²SCAN, the best at each charge that the defect held. A relaxation stops, often at its first step in the second functional, once it is predicted to gain under 4 meV more in the first or 8 meV in the second, and that gain is counted. One that runs out of steps may have up to 50 meV left. The size correction (after Kumagai and Oba) uses a static permittivity of 10.1 to 10.4 by axis.", "Only the nearest neighbours are listed, so longer bonds may be left out.", "The remaining notes are on the crystal's structure and ground state.", "The gap in r²SCAN is typically 20 to 30% too narrow, by our tests."], "caution": "Some of these results are doubtful; see the notes after them.", "structure": {"cell": {"a": 12.164, "c": 9.089}, "sites": [["Sr", "18f", 0.042, 0.4725, 0.3045], ["Y", "3a", 0, 0, 0], ["Al", "3b", 0, 0, 0.5], ["B", "18f", 0.0573, 0.1901, 0.244], ["O", "18f", 0.0088, 0.2633, 0.195], ["O", "18f", 0.0312, 0.8701, 0.151], ["O", "18f", 0.0413, 0.1494, 0.3884]], "relaxed_in": "r²SCAN", "starting_structure": "a calculated one from the Materials Cloud three-dimensional crystals database, as copied in the data set Massive Atomic Diversity"}, "values": {"stable_charges": null, "transition_levels": null, "formation_energy_with_fermi_level_at_valence_band_top_eV": null, "formation_energy_with_fermi_level_in_mid_gap_eV": null}, "ground_state": {"method": "r²SCAN", "program": "our DFT code", "energy_above_hull_meV_per_atom": 0, "magnetic_order": "none"}, "notes_on_the_results": {"notes": ["The band edges are HSE06's, by our DFT code, 6.8 eV apart. Aligned by the mean electrostatic potential, HSE06's valence-band top lies 0.85 eV below r²SCAN's, and its conduction-band bottom 0.22 eV above r²SCAN's, whose gap is 5.75 eV with the supercell's settings. Unless it is said below, a deep level stays put while those edges move, so its depth changes by that edge's shift.", "The defect's levels aren't settled, since at a charge of +2, 0, −1 and −2 a run didn't finish or didn't settle.", "The study goes on without counting those runs of the defect, so none of the numbers below is settled. That leaves no calculated state at a charge of +2, 0 and −1, though one there may be stable. It may lie far lower, so any formation energy below may be far too high, and any charge beyond those that were calculated is a guess. As the Fermi level rises through the gap, the defect's charge goes from +1 to −2, then −3. (+1/−2) isn't settled: at a charge of 0, a state that holds its hole may be missing. The charge of +1 may not be stable at all, since the state at a charge of −1 may lie lower. (−2/−3) lies 2.55 eV above the valence-band top and 4.27 eV below the conduction-band bottom: its hole traps itself on a single O (one with 1 B and 2 Sr neighbours). That comes from the closed shell's own orbital, counted from the band edge, which avoids the self-interaction that spreads such a carrier. This level moves with that edge, so HSE06's shift is no part of its depth.", "At a charge of −3, its 6 nearest O (at first 2.26 Å away) move about 0.25 Å outwards. At a charge of +1, one O atom nearby moves 2.0 Å, into the empty site, and then has 2 O at 1.42 to 1.51 Å. At a charge of −2 the defect has the trapped hole. 68% of its orbital is on one O, with 21% on another O nearby. The first O's bond to B, of 1.35 Å, lengthens by 0.02 Å, and its 2 bonds to Sr, of 2.36 to 2.39 Å, lengthen by between 0.17 and 0.29 Å. The O moves 0.30 Å relative to those neighbours.", "Formation energy, not settled: 0.71 eV with the Fermi level in mid-gap (3.77 eV at the valence-band top and −9.52 eV at the conduction-band bottom), under the conditions of growth that favour the defect most, with a chemical potential, counted from the element at 0 K, of −9.04 eV for Y, in equilibrium with O₂ gas at 1000 K and 1 bar, solid SrAl₁₂O₁₉ from the Materials Project, solid Sr₃(BO₃)₂ from the Materials Project and solid SrAlB₃O₇ (structure by analogy). Under the conditions that favour it least, it costs 6.28 eV more. Where the energy is below zero, the defect would form until it had moved the Fermi level.", "At a charge of −2 the defect can capture an electron from the conduction-band bottom, which frees 4.27 eV. Its luminescence isn't settled, since its levels aren't, so these numbers are only for information. The atoms then move, by 3.0 amu^½ Å in mass-weighted distance, and give 1.38 eV to phonons, so the emission peaks at 2.90 eV. Of that relaxation, 0.39 eV is the correction for the cell's size, mostly for the ions' polarisation beyond it. The motion and its forces are only those within the cell. By the forces that set off that motion, the phonons' mean energy is 82 meV, and so the Huang–Rhys factor is 17. That makes the band 0.79 eV wide at half its height in the cold, and 0.82 eV at 300 K. The two states' parabolas cross 1.5 eV up, which is the classical barrier to capture without light. Any error in HSE06's gap passes into these energies.", "At a charge of +2, +1, 0, −1 and −2 at least one starting structure didn't settle, or rearranged the whole cell, and is left out. At a charge of −1 or above, the vacancy's holes can bond the anions around it in many ways. So further starting structures brought those anions together, or moved one towards the empty site. The most promising new structures, if any, were also relaxed in r²SCAN, and count where it finds them clearly lower. A still lower one isn't ruled out.", "These further numbers aren't settled. A state at a charge of +3 isn't counted, since this method can't put a further, loosely held hole on the same footing as the trapped first one. If it is counted, then by r²SCAN's own states, at +3, +1 and −3, without the trapped one, (+3/+1) lies 0.53 eV above the valence-band top, and (+1/−3) lies 1.79 eV above the valence-band top."], "on_the_method": {"known_error": "This sort of defect wasn't checked systematically, but donors' levels deeper than 0.1 eV were 0.4 eV from measured ones on average, and anion vacancies' 0.6 eV; formation energies were 0.5 eV off for Schottky and Frenkel pairs, nearly all in halides, and a like calculation of neutral oxygen vacancies was 0.8 eV off."}}, "run_times": {"this_property": ["Our DFT code, r²SCAN single point (32 atoms, 3×3×3 k-mesh): 13 s on 4 vCPUs (AMD EPYC).", "Our DFT code, HSE06 single point with band energies (32 atoms, 3×3×3 k-mesh, bands at 1 k-point): 1.7 min on 16 vCPUs (Intel Xeon).", "Our DFT code, r²SCAN single point with band energies (32 atoms, 4×4×4 k-mesh, bands at 4 k-points): 12 s on 16 vCPUs (Intel Xeon).", "Our DFT code, r²SCAN DFPT Γ-point phonons, permittivity and Born charges with their ground state (32 atoms, 3×3×3 k-mesh, further k-points of its own for the field's response): 59 s on 16 vCPUs (AMD EPYC).", "pydefect, finite-size charge corrections, 49 runs: 1 to 3 s each on 4 vCPUs, summing to 1.8 min.", "Its runs, timed or not, include those on the perfect crystal, and any on an element, but not those behind its hull of competing phases."]}}